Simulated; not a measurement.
{"formula": "Cu2SnSeS2", "space_group": "Cmc2_1", "property": "Bader charges", "method": {"name": "r²SCAN, with Bader's analysis of the density", "program": "our DFT code", "known_error": "In our tests on over 100 crystals, our DFT code's and VASP's mean charges of an element differed by 0.01 e in the median, and by about 0.3 e at most, in perchlorates, where our DFT code's match a calculation with all the electrons."}, "notes": ["A Bader charge is not an oxidation state: in a salt it's usually smaller, and in an alloy it also counts how the atoms share the space.", "Our own script averages the atoms' charges, and gives any maximum of the density on a bond between two like atoms of a non-metal or metalloid to those atoms.", "Electrons between the atoms, as in an electride, count as an atom's unless the density has a maximum there.", "The values leave out spin–orbit coupling.", "The remaining notes are on the crystal's structure and ground state.", "r²SCAN puts Cu's and Ag's filled d levels too high, so such a compound's gap is typically 0.6 to 1.1 eV too narrow, and can close."], "structure": {"cell": {"a": 11.632, "b": 6.73, "c": 6.45}, "sites": [["Cu", "8b", 0.1801, 0.1549, 0], ["Sn", "4a", 0, 0.31, 0.4666], ["Se", "4a", 0, 0.3097, 0.8744], ["S", "8b", 0.1775, 0.1558, 0.3555]], "relaxed_in": "r²SCAN", "starting_structure": "a calculated one from the Alexandria database"}, "values": {"mean_charges_e": {"Cu": 0.52, "Sn": 1.35, "Se": -0.7, "S": -0.85}, "mean_basin_volumes_Å3": {"Cu": 14.3, "Sn": 20.1, "Se": 28.7, "S": 24.4}}, "ground_state": {"method": "r²SCAN", "program": "our DFT code", "energy_above_hull_meV_per_atom": 31, "magnetic_order": "none"}, "run_times": {"this_property": ["Our DFT code, r²SCAN single point with Bader charges (12 atoms, 360 k-points): 27 s on 16 vCPUs (Intel Xeon)."]}}